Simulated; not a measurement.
{"series": "Ni adatoms on faces of Ta", "what_changes": "the face", "about": "These values are gathered from the members' own records, and the series may have further members that aren't given here. A pair of members is compared in the methods that have both. The methods disagree on it if two put it in opposite orders, each by more than any stated margin, and it's otherwise too close to tell if one is within that margin. Signs are counted likewise. A percentage is null where the mean size is within the margin. Agreement between methods doesn't show that they're right.", "quantities": [{"quantity": "barrier for hopping, in the easiest direction, in eV", "methods_and_checks": ["Plane-wave PAW in the DFT code. Sites and paths were searched on a learned potential that was corrected to each member's first method, and were converged in every semilocal one, while any hybrid's values are single points. A barrier for hopping is the highest saddle on the lowest route that was found from the adatom's lowest site to a copy of it, less that site's energy. On flat faces, mostly of metals, r²SCAN+rVV10's barriers have a median error of 26% against 87 measurements, which misses our mark of 20%."], "members": [{"member": "Ta(100)", "r²SCAN+rVV10": 1.304, "PBEsol": 1.3, "RPBE": 1.113}, {"member": "Ta(110)", "r²SCAN+rVV10": 0.494, "PBEsol": 0.507, "RPBE": 0.465}], "agreement": {"margin": 0.02, "all methods": {"on_each_member's_sign": {"agree": 2, "disagree": 0}, "on_each_pair's_order": {"agree": 1, "disagree": 0}}, "PBEsol against r²SCAN+rVV10": {"on_each_member's_sign": {"agree": 2, "disagree": 0}, "on_each_pair's_order": {"agree": 1, "disagree": 0}, "mean_difference": 0.0045, "mean_absolute_difference_as_percent_of_the_mean_size": 0.9, "mean_absolute_difference_in_changes_between_members_as_percent_of_their_mean_size": 2.1}, "RPBE against r²SCAN+rVV10": {"on_each_member's_sign": {"agree": 2, "disagree": 0}, "on_each_pair's_order": {"agree": 1, "disagree": 0}, "mean_difference": -0.11, "mean_absolute_difference_as_percent_of_the_mean_size": 12.2, "mean_absolute_difference_in_changes_between_members_as_percent_of_their_mean_size": 20.0}}}, {"quantity": "adsorption energy, in eV", "methods_and_checks": ["Plane-wave PAW in the DFT code. Sites and paths were searched on a learned potential that was corrected to each member's first method, and were converged in every semilocal one, while any hybrid's values are single points. An adsorption energy is from the clean slab and the free atom, and is negative where the atom binds. Against 26 measured adsorption energies of metal atoms, nearly all on metals, r²SCAN+rVV10's median error is 26% (0.53 eV; always guessing the measured median gives 15%), and it binds too strongly in 21. That misses our mark of 10%."], "members": [{"member": "Ta(100)", "r²SCAN+rVV10": -5.166, "PBEsol": -5.884, "RPBE": -4.707}, {"member": "Ta(110)", "r²SCAN+rVV10": -4.977, "PBEsol": -5.596, "RPBE": -4.561}], "agreement": {"margin": 0.02, "all methods": {"on_each_member's_sign": {"agree": 2, "disagree": 0}, "on_each_pair's_order": {"agree": 1, "disagree": 0}}, "PBEsol against r²SCAN+rVV10": {"on_each_member's_sign": {"agree": 2, "disagree": 0}, "on_each_pair's_order": {"agree": 1, "disagree": 0}, "mean_difference": -0.668, "mean_absolute_difference_as_percent_of_the_mean_size": 13.2, "mean_absolute_difference_in_changes_between_members_as_percent_of_their_mean_size": 52.4}, "RPBE against r²SCAN+rVV10": {"on_each_member's_sign": {"agree": 2, "disagree": 0}, "on_each_pair's_order": {"agree": 1, "disagree": 0}, "mean_difference": 0.438, "mean_absolute_difference_as_percent_of_the_mean_size": 8.6, "mean_absolute_difference_in_changes_between_members_as_percent_of_their_mean_size": 22.8}}}]}